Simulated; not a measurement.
{"series": "A molecule parts over two of the surface's atoms (the etchant: HX; the proton's relay: none; the surface: bare rutile TiO₂(110); the earlier steps: 1 × HX on one O; the atoms to which its halves are drawn: Ti and OH)", "what_changes": "the halogen X", "about": "These values are gathered from the members' own records, and the series may have further members that aren't given here. A pair of members is compared in the methods that have both. The methods disagree on it if two put it in opposite orders, each by more than any stated margin, and it's otherwise too close to tell if one is within that margin. Signs are counted likewise. A percentage is null where the mean size is within the margin. Agreement between methods doesn't show that they're right.", "quantities": [{"quantity": "the largest rise on the whole way from the reactants to the products, any desorption included, in eV", "methods_and_checks": ["Plane-wave PAW DFT on slabs in the DFT code, with no zero-point terms. A learned potential proposed the structures, r²SCAN+rVV10 converged them, and any other method is a single point on those. This sort of step hasn't been checked against measurements. Where 17 saddles from the same search were set against experiments, mostly for small molecules on silicon and metals, r²SCAN+rVV10's energy from the gas was off by 0.38 eV on average (70% of their mean size), and too low in 16. RPBE has no dispersion term, so can put a state that dispersion binds, as it does a large adsorbed molecule, far too high. The methods' agreement is therefore also counted without it."], "members": [{"member": "F", "note": "No saddle was found. Its own record lists a doubt. In r²SCAN+rVV10 its surface after the step lies 0.90 eV above the lowest product found, so a better way to the gas may need up to that much less.", "r²SCAN+rVV10": 1.76, "HSE06-D3(BJ)": 1.64, "rev-vdW-DF2": 1.49, "RPBE": 0.74, "ωB97M-V": 1.75}, {"member": "Cl", "note": "No saddle was found. Its own record lists a doubt. In r²SCAN+rVV10 its surface after the step lies 0.62 eV above the lowest product found, so a better way to the gas may need up to that much less.", "r²SCAN+rVV10": 1.94, "HSE06-D3(BJ)": 1.86, "rev-vdW-DF2": 1.65, "RPBE": 0.83, "ωB97M-V": 1.95}, {"member": "Br", "note": "No saddle was found. Its own record lists a doubt. In r²SCAN+rVV10 its surface after the step lies 0.51 eV above the lowest product found, so a better way to the gas may need up to that much less.", "r²SCAN+rVV10": 1.97, "HSE06-D3(BJ)": 1.9, "rev-vdW-DF2": 1.67, "RPBE": 0.84, "ωB97M-V": 1.99}], "agreement": {"margin": 0.03, "all methods but RPBE": {"on_each_member's_sign": {"agree": 3, "disagree": 0}, "on_each_pair's_order": {"agree": 2, "disagree": 0, "too_close_to_tell": 1}}, "all methods": {"on_each_member's_sign": {"agree": 3, "disagree": 0}, "on_each_pair's_order": {"agree": 2, "disagree": 0, "too_close_to_tell": 1}}, "HSE06-D3(BJ) against r²SCAN+rVV10": {"on_each_member's_sign": {"agree": 3, "disagree": 0}, "on_each_pair's_order": {"agree": 2, "disagree": 0, "too_close_to_tell": 1}, "mean_difference": -0.09, "mean_absolute_difference_as_percent_of_the_mean_size": 4.8, "mean_absolute_difference_in_changes_between_members_as_percent_of_their_mean_size": 23.8}, "rev-vdW-DF2 against r²SCAN+rVV10": {"on_each_member's_sign": {"agree": 3, "disagree": 0}, "on_each_pair's_order": {"agree": 2, "disagree": 0, "too_close_to_tell": 1}, "mean_difference": -0.287, "mean_absolute_difference_as_percent_of_the_mean_size": 15.2, "mean_absolute_difference_in_changes_between_members_as_percent_of_their_mean_size": 14.3}, "ωB97M-V against r²SCAN+rVV10": {"on_each_member's_sign": {"agree": 3, "disagree": 0}, "on_each_pair's_order": {"agree": 2, "disagree": 0, "too_close_to_tell": 1}, "mean_difference": 0.00667, "mean_absolute_difference_as_percent_of_the_mean_size": 0.7, "mean_absolute_difference_in_changes_between_members_as_percent_of_their_mean_size": 14.3}, "RPBE against r²SCAN+rVV10": {"on_each_member's_sign": {"agree": 3, "disagree": 0}, "on_each_pair's_order": {"agree": 2, "disagree": 0, "too_close_to_tell": 1}, "mean_difference": -1.09, "mean_absolute_difference_as_percent_of_the_mean_size": 57.5, "mean_absolute_difference_in_changes_between_members_as_percent_of_their_mean_size": 52.4}}}, {"quantity": "the reaction energy, in eV", "methods_and_checks": ["Plane-wave PAW DFT on slabs in the DFT code, with no zero-point terms. A learned potential proposed the structures, r²SCAN+rVV10 converged them, and any other method is a single point on those. This sort of step hasn't been checked against measurements. Where 17 saddles from the same search were set against experiments, mostly for small molecules on silicon and metals, r²SCAN+rVV10's energy from the gas was off by 0.38 eV on average (70% of their mean size), and too low in 16. RPBE has no dispersion term, so can put a state that dispersion binds, as it does a large adsorbed molecule, far too high. The methods' agreement is therefore also counted without it."], "members": [{"member": "F", "note": "Its own record lists a doubt. It's to the lowest product found. The path's own is +0.56 eV in r²SCAN+rVV10.", "r²SCAN+rVV10": -0.33, "HSE06-D3(BJ)": -0.24, "rev-vdW-DF2": -0.32, "RPBE": -0.49, "ωB97M-V": -0.29}, {"member": "Cl", "note": "Its own record lists a doubt. It's to the lowest product found. The path's own is +0.81 eV in r²SCAN+rVV10. The lowest product also has Ti102–Cl127 formed, and Ti100–Cl127 parted, which its energy includes. ", "r²SCAN+rVV10": 0.19, "HSE06-D3(BJ)": 0.07, "rev-vdW-DF2": 0.16, "RPBE": 0.14, "ωB97M-V": 0.2}, {"member": "Br", "note": "Its own record lists a doubt. It's to the lowest product found. The path's own is +0.76 eV in r²SCAN+rVV10. The lowest product also has Ti102–Br127 and Ti108–O122 formed, and Ti97–Br127 and Ti104–O122 parted, which its energy includes. ", "r²SCAN+rVV10": 0.24, "HSE06-D3(BJ)": 0.06, "rev-vdW-DF2": 0.22, "RPBE": 0.24, "ωB97M-V": 0.27}], "agreement": {"margin": 0.03, "all methods but RPBE": {"on_each_member's_sign": {"agree": 3, "disagree": 0}, "on_each_pair's_order": {"agree": 2, "disagree": 0, "too_close_to_tell": 1}}, "all methods": {"on_each_member's_sign": {"agree": 3, "disagree": 0}, "on_each_pair's_order": {"agree": 2, "disagree": 0, "too_close_to_tell": 1}}, "HSE06-D3(BJ) against r²SCAN+rVV10": {"on_each_member's_sign": {"agree": 3, "disagree": 0}, "on_each_pair's_order": {"agree": 2, "disagree": 0, "too_close_to_tell": 1}, "mean_difference": -0.07, "mean_absolute_difference_as_percent_of_the_mean_size": 51.3, "mean_absolute_difference_in_changes_between_members_as_percent_of_their_mean_size": 47.4}, "rev-vdW-DF2 against r²SCAN+rVV10": {"on_each_member's_sign": {"agree": 3, "disagree": 0}, "on_each_pair's_order": {"agree": 3, "disagree": 0}, "mean_difference": -0.0133, "mean_absolute_difference_as_percent_of_the_mean_size": 7.9, "mean_absolute_difference_in_changes_between_members_as_percent_of_their_mean_size": 7.0}, "ωB97M-V against r²SCAN+rVV10": {"on_each_member's_sign": {"agree": 3, "disagree": 0}, "on_each_pair's_order": {"agree": 3, "disagree": 0}, "mean_difference": 0.0267, "mean_absolute_difference_as_percent_of_the_mean_size": 10.5, "mean_absolute_difference_in_changes_between_members_as_percent_of_their_mean_size": 5.3}, "RPBE against r²SCAN+rVV10": {"on_each_member's_sign": {"agree": 3, "disagree": 0}, "on_each_pair's_order": {"agree": 3, "disagree": 0}, "mean_difference": -0.07, "mean_absolute_difference_as_percent_of_the_mean_size": 27.6, "mean_absolute_difference_in_changes_between_members_as_percent_of_their_mean_size": 28.1}}}]}